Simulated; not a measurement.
{"formula": "Al2Si2O7", "space_group": "C2/c", "property": "point defect", "of": {"defect": "Cl on O's site", "site": ["O", "8f", 0.2144, 0.4209, 0.106]}, "method": {"name": "r²SCAN supercell at one k-point, searched from several starting structures in PBEsol, relaxed in VASP, given its energies by single points in our DFT code, corrected for its size, and set against HSE06's band edges", "program": "VASP 6.6.1 for the supercells' structures, with our DFT code for their energies, our DFT code for the band edges and the permittivity, and pydefect 0.10.1 for the correction", "known_error": "Twenty donors' levels were 0.15 eV from measured ones on average, but the seven deeper than 0.1 eV were 0.4 off and the worst 1.4; formation energies were 0.5 eV off for Schottky and Frenkel pairs, nearly all in halides, and a like calculation of neutral oxygen vacancies was 0.8 eV off. All those tests but the oxygen vacancies' had VASP's energies for the supercells, and not our DFT code's. The cells weren't relaxed again in our DFT code, which would usually change the energies only slightly."}, "notes": ["The remaining notes are on the crystal's structure and ground state.", "The gap in r²SCAN is typically 20 to 30% too narrow, by our tests."], "caution": "Some of these results are doubtful; see the notes after them.", "values": {"host_band_gap_eV": 7.19, "stable_charges": [1, -1], "transition_levels": [{"charges": "+1/-1", "above_valence_band_eV": 5.55, "below_conduction_band_eV": 1.64}], "formation_energy_with_fermi_level_at_valence_band_top_eV": {"+1": -2.63, "0": 3.5, "-1": 8.46}, "formation_energy_with_fermi_level_in_mid_gap_eV": 0.96, "growth_for_these_energies": {"favours_the_defect": "most", "chemical_potentials_from_elements_at_0_K_eV": {"Cl": -1.88, "O": -4.53}, "in_equilibrium_with": ["the phases into which the crystal would decompose, in its place", "elemental Si", "solid SiO₂ from the Materials Project", "solid Al₂SiO₅ from the Materials Project", "solid AlCl₃ from the Materials Project"]}}, "structure": {"cell": {"a": 6.91, "b": 7.656, "c": 9.4, "beta": 111.5}, "sites": [["Al", "8f", 0.1753, 0.0743, 0.4782], ["Si", "8f", 0.2386, 0.2533, 0.7953], ["O", "4e", 0, 0.6817, 0.25], ["O", "8f", 0.1078, 0.0901, 0.1055], ["O", "8f", 0.2144, 0.4209, 0.106], ["O", "8f", 0.2192, 0.2685, 0.366]], "relaxed_in": "r²SCAN", "starting_structure": "a calculated one from the Materials Project"}, "ground_state": {"method": "r²SCAN", "program": "our DFT code", "energy_above_hull_meV_per_atom": 8, "magnetic_order": "none"}, "notes_on_the_results": {"notes": ["Charges from +1 to −1 were calculated, in a supercell of 88 atoms whose images lie 9.5 Å apart. There, at one mean-value k-point, away from Γ, VASP relaxed 14 defect structures with PBEsol, and then, with r²SCAN, the best at each charge that the defect held. A relaxation stops, often at its first step in the second functional, once it is predicted to gain under 4 meV more in the first or 8 meV in the second, and that gain is counted. One that runs out of steps may have up to 50 meV left. The size correction (after Kumagai and Oba) uses a static permittivity of 5.7 to 7.1 by axis. Of three sites it is on the one that is lowest at a charge of +1, by 1.46 and 1.57 eV in PBEsol. Its other charges were started only there, and on another site its levels may differ. Of the four sites that O has, only three were calculated.", "Aligned by the mean electrostatic potential, HSE06's valence-band top lies 0.89 eV below r²SCAN's, and its conduction-band bottom 0.22 eV above r²SCAN's, whose gap is 6.07 eV with the supercell's settings. Unless it is said below, a deep level stays put while those edges move, so its depth changes by that edge's shift.", "The formation energies and levels are from single points in our DFT code with r²SCAN, at the same k-point, on the structures that VASP relaxed: the perfect cell's and the defect's at charges of +1, 0 and −1. The elements' energies are our DFT code's too, as the chemical potentials are. The structures, the spins and the orbitals that decide which states count are VASP's. So are r²SCAN's own gap and band edges above.", "The level (+1/−1) takes more than one electron at once (negative U), and there the charge 0 lies 0.58 eV higher.", "At a charge of +1, it has 1 Al at 2.14 Å and 1 Si at 2.52 Å, where O had 1 Si at 1.59 Å and 1 Al at 1.74 Å, and lies 0.4 Å off the site, and one Si atom has moved 0.9 Å away from the defect's site. At a charge of −1, it has 2 Al at 2.26 Å and 1 O at 2.62 Å, where O had 1 Si at 1.59 Å and 1 Al at 1.74 Å (of which 1 Si is now 2.79 Å away), and lies 1.5 Å off the site, and one O atom has moved 1.0 Å away from the defect's site.", "These energies put the crystal 8 meV per atom above its competing phases of other formulas, which is within the functional's error, so it is taken as level with them, which narrows the chemical potentials' range or fixes them.", "Cl₂ and O₂ are taken as no richer than at 1000 K and 1 bar, and all else is at 0 K. With the Fermi level less than 2.63 eV above the valence-band top its energy is below zero, so it would form until it had pushed the Fermi level back. The supercell's shape and volume were held, and the strain around this Cl reaches its images, so the formation energies may be too high or too low.", "Only the nearest neighbours are listed, so longer bonds may be left out. HSE06 often makes so wide a gap too narrow, by a few tenths of an eV or, in the widest, by over 2 eV, so levels may lie further from one edge or both than is given, and one just inside the true gap may be missed. The edges' error also passes into the formation energies of charged states, and of those with a shallow or localised carrier."]}, "run_times": {"this_property": ["Our DFT code, r²SCAN single point, 5 runs: from 8 s (22 atoms, 45 k-points) to 50 s (88 atoms, 1 k-point, spin-polarised) on 4 vCPUs, summing to 94 s.", "Our DFT code, HSE06 single point (22 atoms, 30 k-points): 32 s on 16 vCPUs (AMD EPYC).", "Our DFT code, r²SCAN single point with band energies (22 atoms, 108 k-points, bands at 4 k-points): 6 s on 16 vCPUs (AMD EPYC).", "Our DFT code, r²SCAN DFPT Γ-point phonons, permittivity and Born charges with their ground state (22 atoms, 45 k-points, further k-points of its own for the field's response): 4 s on one H100 GPU.", "pydefect, finite-size charge corrections, 13 runs: 2 to 3 s each on 4 vCPUs (AMD EPYC), summing to 27 s.", "Its runs, timed or not, include those on the perfect crystal, and any on an element, but not those behind its hull of competing phases."]}}